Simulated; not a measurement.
{"formula": "Rh3B", "space_group": "Cmcm", "property": "Bader charges", "method": {"name": "r²SCAN, with Bader's analysis of the density", "program": "our DFT code", "known_error": "In our tests on over 100 crystals, our DFT code's and VASP's mean charges of an element differed by 0.01 e in the median, and by about 0.3 e at most, in perchlorates, where our DFT code's match a calculation with all the electrons."}, "notes": ["A Bader charge is not an oxidation state: in a salt it's usually smaller, and in an alloy it also counts how the atoms share the space.", "Our own script averages the atoms' charges, and gives any maximum of the density on a bond between two like atoms of a non-metal or metalloid to those atoms.", "Electrons between the atoms, as in an electride, count as an atom's unless the density has a maximum there."], "caution": "The crystal's structure or ground state is in some doubt; see the notes after the results.", "values": {"mean_charges_e": {"Rh": -0.08, "B": 0.23}, "mean_basin_volumes_Å3": {"Rh": 14.0, "B": 6.0}}, "structure": {"cell": {"a": 2.787, "b": 8.974, "c": 7.667}, "sites": [["Rh", "4c", 0, 0.0896, 0.25], ["Rh", "8f", 0, 0.3662, 0.072], ["B", "4c", 0, 0.7711, 0.25]], "relaxed_in": "r²SCAN", "starting_structure": "a calculated one, made by putting other elements into a structure from the Materials Project or the Crystallography Open Database and relaxing it with the learned potential PET-OMat"}, "ground_state": {"method": "r²SCAN", "program": "our DFT code", "energy_above_hull_meV_per_atom": 21, "magnetic_order": "ferromagnetic"}, "notes_on_the_results": {"notes": ["The remaining notes are on the crystal's structure and ground state.", "DFT often gives a metal weak moments that the real one lacks, so this one's may not be real.", "The ground state leaves out spin–orbit coupling, which is strong on Rh, and can change or remove the moments, and with them the order and any gap."]}, "run_times": {"this_property": ["Our DFT code, r²SCAN single point with Bader charges (8 atoms, 960 k-points, spin-polarised): 33 s on 16 vCPUs (AMD EPYC)."]}}